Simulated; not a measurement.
{"formula": "SrAl2B28", "space_group": "P1", "property": "spin–orbit splittings at the band edges", "method": {"name": "r²SCAN with spin–orbit coupling", "program": "dft", "known_error": "In our tests on 11 semiconductors with no atom heavier than tellurium, r²SCAN's split-off energies were typically 5% under the measured ones (in Carrier and Wei, arXiv:cond-mat/0403409), while its gaps are usually too narrow, and its spin splittings have had only one test against measurement (Sakano et al., arXiv:1205.3005)."}, "notes": ["The bands, and so the gap, were made self-consistent with spin–orbit coupling, with no atom moved.", "But for a few atoms, the crystal's cell is nearly 2 copies of a smaller one. The smaller cell's bands and phonon branches are folded into this one's zone, so a gap may be direct, or a state or mode lie at Γ, only by that folding.", "Coordinates of k are in the reciprocal axes of the conventional cell."], "values": {"r²SCAN_gap_without_the_coupling_eV": 1.0, "r²SCAN_gap_with_the_coupling_eV": 1.0, "valence_top_at": "zone-boundary point k = (0.5, −0.5, 0.5)", "conduction_bottom_at": "zone-boundary point k = (0, 0.5, −0.5)", "valence_spin_splitting_meV": 0, "valence_spin_splitting_coefficient_α_eV_Å": "under 0.05", "conduction_spin_splitting_meV": 0, "conduction_spin_splitting_coefficient_α_eV_Å": "under 0.05"}, "structure": {"cell": {"a": 7.274, "b": 7.278, "c": 10.983, "alpha": 103.58, "beta": 100.69, "gamma": 111.15}, "sites": [["Sr", "1a", 0.0007, 0.0016, 0.0015], ["Sr", "1a", 0.2049, 0.4662, 0.2649], ["Al", "1a", 0.5605, 0.1774, 0.6153], ["Al", "1a", 0.5871, 0.4731, 0.8855], ["Al", "1a", 0.6277, 0.7744, 0.1527], ["Al", "1a", 0.9362, 0.5206, 0.5802], ["B", "1a", 0.004, 0.864, 0.494], ["B", "1a", 0.2003, 0.5985, 0.7734], ["B", "1a", 0.2033, 0.251, 0.4364], ["B", "1a", 0.2047, 0.0905, 0.2745], ["B", "1a", 0.2051, 0.7575, 0.9335], ["B", "1a", 0.2202, 0.3606, 0.7958], ["B", "1a", 0.2214, 0.1106, 0.5482], ["B", "1a", 0.2253, 0.6162, 0.0488], ["B", "1a", 0.2329, 0.371, 0.9647], ["B", "1a", 0.2326, 0.8653, 0.2986], ["B", "1a", 0.2415, 0.8696, 0.465], ["B", "1a", 0.3505, 0.6074, 0.9261], ["B", "1a", 0.3588, 0.11, 0.4241], ["B", "1a", 0.3709, 0.2804, 0.7076], ["B", "1a", 0.373, 0.6788, 0.6789], ["B", "1a", 0.3774, 0.5194, 0.525], ["B", "1a", 0.3812, 0.0209, 0.0238], ["B", "1a", 0.3825, 0.7921, 0.2101], ["B", "1a", 0.3839, 0.1812, 0.1856], ["B", "1a", 0.4043, 0.2853, 0.0506], ["B", "1a", 0.409, 0.7864, 0.5484], ["B", "1a", 0.515, 0.5195, 0.6769], ["B", "1a", 0.5178, 0.0226, 0.1791], ["B", "1a", 0.5616, 0.1891, 0.9662], ["B", "1a", 0.5643, 0.9407, 0.719], ["B", "1a", 0.5681, 0.4436, 0.2204], ["B", "1a", 0.5715, 0.18, 0.807], ["B", "1a", 0.5725, 0.697, 0.4687], ["B", "1a", 0.5858, 0.6902, 0.3126], ["B", "1a", 0.6112, 0.7773, 0.9566], ["B", "1a", 0.6274, 0.7715, 0.7975], ["B", "1a", 0.6297, 0.0234, 0.0473], ["B", "1a", 0.634, 0.286, 0.4588], ["B", "1a", 0.6309, 0.5262, 0.5488], ["B", "1a", 0.6367, 0.2741, 0.2999], ["B", "1a", 0.6789, 0.441, 0.0904], ["B", "1a", 0.6896, 0.9474, 0.5892], ["B", "1a", 0.7935, 0.1777, 0.2169], ["B", "1a", 0.7946, 0.6863, 0.7193], ["B", "1a", 0.8219, 0.6728, 0.0613], ["B", "1a", 0.8163, 0.2829, 0.0811], ["B", "1a", 0.8185, 0.4437, 0.2433], ["B", "1a", 0.8217, 0.9487, 0.7427], ["B", "1a", 0.8276, 0.1883, 0.5559], ["B", "1a", 0.8253, 0.7878, 0.5862], ["B", "1a", 0.8412, 0.3585, 0.8388], ["B", "1a", 0.848, 0.8559, 0.345], ["B", "1a", 0.9657, 0.6011, 0.8037], ["B", "1a", 0.9645, 0.0922, 0.3029], ["B", "1a", 0.9746, 0.6011, 0.9693], ["B", "1a", 0.9752, 0.1016, 0.4708], ["B", "1a", 0.9753, 0.3525, 0.7203], ["B", "1a", 0.9804, 0.8501, 0.2223], ["B", "1a", 0.9944, 0.213, 0.8314], ["B", "1a", 0.9938, 0.3737, 0.9907], ["B", "1a", 0.9991, 0.7096, 0.3344]], "relaxed_in": "r²SCAN", "starting_structure": "a guess, made by putting other elements into another crystal's structure, and relaxing or resizing it with learned potentials"}, "ground_state": {"method": "r²SCAN", "program": "dft", "energy_above_hull_meV_per_atom": 4, "magnetic_order": "none"}, "notes_on_the_results": {"notes": ["Without the coupling, neither edge is a threefold level that lies clear of the other bands, so no split-off energy is given.", "Spins at the valence edge: the band's two branches lie within 1 meV of each other. Near the zone-boundary point k = (0.5, −0.5, 0.5) they have no splitting that is linear in k, or one with a coefficient under 0.05 eV Å.", "Spins at the conduction edge: the band's two branches lie within 1 meV of each other. Near the zone-boundary point k = (0, 0.5, −0.5) they have no splitting that is linear in k, or one with a coefficient under 0.05 eV Å. The fit gives about 0.007, which is too small to be resolved here.", "The remaining notes are on the crystal's structure and ground state.", "At its size, the gap in r²SCAN is typically 20 to 40% too narrow, by our tests, and can be under half the real one."]}, "run_times": {"this_property": ["r²SCAN+SOC single point with band energies (62 atoms, 24 k-points, with a search for the band edges over many further k-points): 5.4 min on 16 vCPUs (Intel Xeon)."]}}